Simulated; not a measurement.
{"formula": "YNi5", "space_group": "P6/mmm", "property": "phonon-limited electrical resistivity", "method": {"name": "An attempt at harmonic phonons and their coupling to each spin's electrons by linear response in PBEsol, without spin–orbit coupling, and then at the Boltzmann equation with the spins held as they came out, whose result our own script scales to the converged plasma energies", "program": "dft"}, "notes": ["Magnons and disorder of the spins are left out. They add to the resistivity and mix the two spins' currents, the more so the nearer the ordering temperature is, which isn't calculated here.", "These numbers are for spins that are held in order, which can itself make directions differ. If the real crystal orders only below 300 K, or not at all, then at 300 K its current isn't polarised, and any disordered moments may scatter more than the phonons do.", "It's in PBEsol since we don't run r²SCAN's linear response on magnets.", "The remaining notes are on the crystal's structure and ground state.", "r²SCAN can give a metal moments that are too large, or that the real one lacks, and can choose the wrong order."], "caution": "Some of these results are doubtful; see the notes after them.", "structure": {"cell": {"a": 4.842, "c": 3.913}, "sites": [["Y", "1a", 0, 0, 0], ["Ni", "2c", "1/3", "2/3", 0], ["Ni", "3g", 0.5, 0, 0.5]], "relaxed_in": "r²SCAN", "starting_structure": "a measured one from the Crystallography Open Database"}, "values": {"resistivity_300K_microohm_cm": null}, "ground_state": {"method": "r²SCAN", "program": "dft", "energy_above_hull_meV_per_atom": 0, "magnetic_order": "ferromagnetic"}, "notes_on_the_results": {"notes": ["No value is given. Its moments change by 33% with the smearing and k-points of the linear response, so they are too fragile for it.", "The run's numbers follow all the same. They may be far off.", "The DFT code relaxed the crystal again in PBEsol, starting from the ground state's magnetic order, where its volume is 1.7% smaller. The moments within its atoms' spheres are 33% below the ground state's, and its net moment is 1.39 μB per formula unit, against the ground state's 1.89. Linear response gave its harmonic phonons and their coupling to each spin's electrons, on a mesh that stands for a supercell 12 Å wide.", "With the spins held as they came out, the Boltzmann equation gives a perfect crystal 19.2 μΩ cm from phonons at 300 K, as the inverse of its mean conductivity. It is 20.5 in the plane of a and b, and 17.0 along c. The mean free path, weighted by the current, is 7.04 nm.", "Carriers, in PBEsol: those of the majority spin have a plasma energy of 2.78 eV and 0.97 states per eV per atom, with λ = 0.40 and λ_tr = 0.55. Those of the minority have a plasma energy of 2.70 eV and 0.53 states per eV per atom, with λ = 0.24 and λ_tr = 0.27. λ_tr counts each collision by how much it turns the current.", "By Ziman's formula, each spin's conductivity goes as its plasma energy squared over λ_tr. If only phonons scatter, and no collision flips a spin, the current's spin polarisation is then −32% in the mean over directions, and runs from −42% to −26% with the direction.", "By Drude's formula, the resistivity is scaled from the plasma energies on the Fermi surface's mesh to the converged ones. On half as many points along each axis of that mesh, it differs by up to 12%. For a spin that carries much of the current, the density of states on the mesh for the Fermi surface is 14% above the converged one, so λ is probably about as much too high. The phonons' own mesh wasn't refined. The phonons were calculated directly at none of the wavevectors that would double the primitive cell, so an instability there could be missed."], "on_the_method": {"known_error": "It leaves out magnons and disorder of the spins, and in our tests it gave 0.24 to 0.79 times the measured resistivities of seven magnets that are ordered at 300 K, and Fe's current a polarisation of 21%, against 77% measured in a film (arXiv:2412.20531). Those runs had passed the checks that this one failed."}}, "run_times": {"this_property": ["PBEsol single point, 2 runs (6 atoms, spin-polarised): 6 s (150 k-points) and 11 s (1,300 k-points) on 4 vCPUs (AMD EPYC).", "PBEsol relaxation (6 atoms, 640 k-points, spin-polarised, 6 steps): 13 s on 4 vCPUs (AMD EPYC).", "PBEsol DFPT electron–phonon coupling with its ground state and Boltzmann resistivity (6 atoms, 9×9×9 k-mesh, 3×3×3 q-mesh, 22×22×22 fine k- and q-mesh, spin-polarised): 23 min on 60 vCPUs (AMD EPYC).", "Together these used 23 vCPU-hours."]}}